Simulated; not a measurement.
{"material": "amorphous Al₀.₉Si₀.₁O₀.₉₄N₀.₄ on 4H-SiC", "family": "amorphous insulators on GaN and silicon carbide", "design": {"channel": "4H-SiC", "host": "Al", "guest": "Si", "share": 0.1, "nitrogen": 0.3}, "what": "one periodic stack of amorphous Al₀.₉Si₀.₁O₀.₉₄N₀.₄ and 4H-SiC(0001), with two interfaces", "formula": "Al46C120H24N24O55Si125", "method": "Quenched from the melt with the learned potential PET-MAD, and partly relaxed in r²SCAN with the channel's inner planes held. The barriers use this stack's line-up, HSE06 edges for the channel, and dielectric-dependent PBE0 edges for the vibrating glass. The channel is two mirrored halves, whose backs are capped with hydrogen and face each other across a gap.", "check_against_measurements": {"summary": "Barriers for holes were compared with 18 photoemission values from three groups, mostly of simple oxides on GaN. A change of insulator within one group's values was 0.63 eV off, against 1.03 eV for predicting no change, but among the metal oxides alone it was hardly better than predicting no change. Barriers for electrons failed the same check (1.6 eV off, no better than no change), and oxynitrides, the interface's own dipole and the other properties are unchecked.", "properties": {"barrier for holes": {"bar": "missed, with an error in a change of 0.63 eV, where 0.5 was allowed and predicting no change gives 1.03", "least_change_taken_as_resolved": "0.65 eV"}}, "failed": {"barrier for electrons": "an error in a change of 1.63 eV, against a bar of 0.50 and 1.60 for predicting no change"}}, "known_limit": "Against 12 measured cases on GaN and SiC, ten of this method's conduction edges were within about 0.8 eV, as often high as low. MgO's was about 3 eV too low, and that of an oxide of Al and Ti 1.5 eV too high. So a change in the barrier for electrons between insulators was no better than predicting none.", "caveats": ["By our own rule, a cell is partly crystallised if its cations' strongest Bragg peak is over half a perfect crystal's. Glassy ones have 0.15 to 0.4 of it, and some lie between.", "The hybrid's gaps of these glasses can miss those of real films by about 2 eV either way. Silica's is 9.9 eV against a measured 8.9 (Afanas'ev and Stesmans, 2000), and MgO's barriers on GaN are 2.3 eV for holes and 0.1 for electrons, against a measured 1.2 and 2.8 (Supardan and colleagues, 2019)."], "against_photoemission": "This very pair wasn't compared. In the check's Al₂O₃ on 4H-SiC, the insulator's conduction edge over the channel's valence edge is 0.82 eV below one group's measured value, and the barrier for holes is 0.71 eV above one group's measured value. Nitrogen moves the valence edge, and this design may miss by another amount.", "quench_ps": 13.8, "partly_crystallised": false, "strongest_bragg_peak_of_the_cations": 0.224, "barriers_ev": {"electrons": 1.052, "holes": 1.424}, "r2scan_gap_at_one_k_point_ev": 2.252, "largest_force_left_ev_angstrom": 0.056, "structure_from_learned_potential": {"lattice_angstrom": [[9.228, 5.328, 0.0], [-9.228, 5.328, 0.0], [0.0, 0.0, 44.573]], "sites_fractional": [["Si", 0.0088, 0.5002, 0.6171], ["Si", 0.1618, 0.8236, 0.6154], ["Si", 0.9934, 0.9971, 0.6173], ["Si", 0.1658, 0.3299, 0.6128], ["Si", 0.344, 0.6647, 0.6171], ["Si", 0.3304, 0.1634, 0.6134], ["Si", 0.4982, 0.4928, 0.6135], ["Si", 0.6735, 0.8326, 0.6143], ["Si", 0.4976, 0.9996, 0.6139], ["Si", 0.6669, 0.3331, 0.6136], ["Si", 0.8302, 0.6605, 0.6162], ["Si", 0.8283, 0.1607, 0.6151], ["C", 0.1721, 0.6628, 0.6015], ["C", 0.3293, 0.9955, 0.6009], ["C", 0.1632, 0.1613, 0.601], ["C", 0.3334, 0.496, 0.6], ["C", 0.5044, 0.8349, 0.602], ["C", 0.4987, 0.3274, 0.5996], ["C", 0.6655, 0.6624, 0.6005], ["C", 0.8337, 0.9997, 0.6002], ["C", 0.6648, 0.1652, 0.6005], ["C", 0.8382, 0.4979, 0.6018], ["C", 0.9961, 0.8302, 0.6024], ["C", 0.9972, 0.3298, 0.6019], ["Si", 0.1675, 0.6655, 0.559], ["Si", 0.3324, 0.999, 0.5582], ["Si", 0.1657, 0.1653, 0.5582], ["Si", 0.3333, 0.4998, 0.5581], ["Si", 0.5004, 0.8334, 0.5588], ["Si", 0.4996, 0.3322, 0.5576], ["Si", 0.6667, 0.6662, 0.5583], ["Si", 0.8336, 0.9999, 0.5582], ["Si", 0.6663, 0.1664, 0.558], ["Si", 0.8351, 0.5002, 0.5588], ["Si", 0.9987, 0.8327, 0.5593], ["Si", 0.9992, 0.3333, 0.5587], ["C", 0.1667, 0.5, 0.5443], ["C", 0.3333, 0.8333, 0.5443], ["C", 0.1667, 1.0, 0.5443], ["C", 0.3333, 0.3333, 0.5443], ["C", 0.5, 0.6667, 0.5443], ["C", 0.5, 0.1667, 0.5443], ["C", 0.6667, 0.5, 0.5443], ["C", 0.8333, 0.8333, 0.5443], ["C", 0.6667, 1.0, 0.5443], ["C", 0.8333, 0.3333, 0.5443], ["C", 0.0, 0.6667, 0.5443], ["C", 0.0, 0.1667, 0.5443], ["Si", 0.1667, 0.5, 0.5018], ["Si", 0.3333, 0.8333, 0.5018], ["Si", 0.1667, 1.0, 0.5018], ["Si", 0.3333, 0.3333, 0.5018], ["Si", 0.5, 0.6667, 0.5018], ["Si", 0.5, 0.1667, 0.5018], ["Si", 0.6667, 0.5, 0.5018], ["Si", 0.8333, 0.8333, 0.5018], ["Si", 0.6667, 1.0, 0.5018], ["Si", 0.8333, 0.3333, 0.5018], ["Si", 0.0, 0.6667, 0.5018], ["Si", 0.0, 0.1667, 0.5018], ["C", 0.1667, 0.6667, 0.4877], ["C", 0.3333, 0.0, 0.4877], ["C", 0.1667, 0.1667, 0.4877], ["C", 0.3333, 0.5, 0.4877], ["C", 0.5, 0.8333, 0.4877], ["C", 0.5, 0.3333, 0.4877], ["C", 0.6667, 0.6667, 0.4877], ["C", 0.8333, 0.0, 0.4877], ["C", 0.6667, 0.1667, 0.4877], ["C", 0.8333, 0.5, 0.4877], ["C", 0.0, 0.8333, 0.4877], ["C", 0.0, 0.3333, 0.4877], ["Si", 0.1667, 0.6667, 0.4453], ["Si", 0.3333, 0.0, 0.4453], ["Si", 0.1667, 0.1667, 0.4453], ["Si", 0.3333, 0.5, 0.4453], ["Si", 0.5, 0.8333, 0.4453], ["Si", 0.5, 0.3333, 0.4453], ["Si", 0.6667, 0.6667, 0.4453], ["Si", 0.8333, 0.0, 0.4453], ["Si", 0.6667, 0.1667, 0.4453], ["Si", 0.8333, 0.5, 0.4453], ["Si", 0.0, 0.8333, 0.4453], ["Si", 0.0, 0.3333, 0.4453], ["C", 1.0, 0.5, 0.4313], ["C", 0.1667, 0.8333, 0.4313], ["C", 0.0, 0.0, 0.4313], ["C", 0.1667, 0.3333, 0.4313], ["C", 0.3333, 0.6667, 0.4313], ["C", 0.3333, 0.1667, 0.4313], ["C", 0.5, 0.5, 0.4313], ["C", 0.6667, 0.8333, 0.4313], ["C", 0.5, 1.0, 0.4313], ["C", 0.6667, 0.3333, 0.4313], ["C", 0.8333, 0.6667, 0.4313], ["C", 0.8333, 0.1667, 0.4313], ["Si", 1.0, 0.5, 0.3889], ["Si", 0.1667, 0.8333, 0.3889], ["Si", 0.0, 0.0, 0.3889], ["Si", 0.1667, 0.3333, 0.3889], ["Si", 0.3333, 0.6667, 0.3889], ["Si", 0.3333, 0.1667, 0.3889], ["Si", 0.5, 0.5, 0.3889], ["Si", 0.6667, 0.8333, 0.3889], ["Si", 0.5, 1.0, 0.3889], ["Si", 0.6667, 0.3333, 0.3889], ["Si", 0.8333, 0.6667, 0.3889], ["Si", 0.8333, 0.1667, 0.3889], ["C", 0.1667, 0.6667, 0.3747], ["C", 0.3333, 0.0, 0.3747], ["C", 0.1667, 0.1667, 0.3747], ["C", 0.3333, 0.5, 0.3747], ["C", 0.5, 0.8333, 0.3747], ["C", 0.5, 0.3333, 0.3747], ["C", 0.6667, 0.6667, 0.3747], ["C", 0.8333, 0.0, 0.3747], ["C", 0.6667, 0.1667, 0.3747], ["C", 0.8333, 0.5, 0.3747], ["C", 0.0, 0.8333, 0.3747], ["C", 0.0, 0.3333, 0.3747], ["H", 0.1667, 0.6667, 0.3507], ["H", 0.3333, 0.0, 0.3507], ["H", 0.1667, 0.1667, 0.3507], ["H", 0.3333, 0.5, 0.3507], ["H", 0.5, 0.8333, 0.3507], ["H", 0.5, 0.3333, 0.3507], ["H", 0.6667, 0.6667, 0.3507], ["H", 0.8333, 0.0, 0.3507], ["H", 0.6667, 0.1667, 0.3507], ["H", 0.8333, 0.5, 0.3507], ["H", 0.0, 0.8333, 0.3507], ["H", 0.0, 0.3333, 0.3507], ["Si", 0.0013, 0.5062, 0.0004], ["Si", 0.1698, 0.8383, 0.0006], ["Si", 0.0019, 0.008, 0.9996], ["Si", 0.1689, 0.3459, 0.0006], ["Si", 0.3438, 0.6772, 0.0007], ["Si", 0.3287, 0.1686, 0.9979], ["Si", 0.5058, 0.5142, 0.9977], ["Si", 0.6765, 0.8482, 0.0017], ["Si", 0.5062, 0.0121, 0.9998], ["Si", 0.6689, 0.345, 0.998], ["Si", 0.8356, 0.677, 0.9985], ["Si", 0.8371, 0.1849, 0.9983], ["C", 0.1715, 0.6714, 0.0136], ["C", 0.3359, 0.008, 0.0135], ["C", 0.1687, 0.1748, 0.0133], ["C", 0.3407, 0.5097, 0.0143], ["C", 0.5057, 0.8441, 0.0142], ["C", 0.4986, 0.3402, 0.0105], ["C", 0.6701, 0.6749, 0.0141], ["C", 0.8395, 0.0153, 0.0137], ["C", 0.6691, 0.179, 0.0138], ["C", 0.8351, 0.509, 0.013], ["C", 0.0017, 0.8394, 0.0138], ["C", 0.0026, 0.3427, 0.0151], ["Si", 0.1674, 0.6668, 0.0564], ["Si", 0.3338, 0.002, 0.0562], ["Si", 0.167, 0.1677, 0.0561], ["Si", 0.3352, 0.5017, 0.0565], ["Si", 0.5008, 0.835, 0.0566], ["Si", 0.4994, 0.3343, 0.0553], ["Si", 0.667, 0.6675, 0.0564], ["Si", 0.8347, 0.0034, 0.0562], ["Si", 0.6674, 0.1693, 0.0561], ["Si", 0.8335, 0.5013, 0.056], ["Si", 0.9997, 0.8339, 0.0562], ["Si", 1.0, 0.3344, 0.0567], ["C", 0.1667, 0.5, 0.0705], ["C", 0.3333, 0.8333, 0.0705], ["C", 0.1667, 1.0, 0.0705], ["C", 0.3333, 0.3333, 0.0705], ["C", 0.5, 0.6667, 0.0705], ["C", 0.5, 0.1667, 0.0705], ["C", 0.6667, 0.5, 0.0705], ["C", 0.8333, 0.8333, 0.0705], ["C", 0.6667, 1.0, 0.0705], ["C", 0.8333, 0.3333, 0.0705], ["C", 0.0, 0.6667, 0.0705], ["C", 0.0, 0.1667, 0.0705], ["Si", 0.1667, 0.5, 0.113], ["Si", 0.3333, 0.8333, 0.113], ["Si", 0.1667, 1.0, 0.113], ["Si", 0.3333, 0.3333, 0.113], ["Si", 0.5, 0.6667, 0.113], ["Si", 0.5, 0.1667, 0.113], ["Si", 0.6667, 0.5, 0.113], ["Si", 0.8333, 0.8333, 0.113], ["Si", 0.6667, 1.0, 0.113], ["Si", 0.8333, 0.3333, 0.113], ["Si", 0.0, 0.6667, 0.113], ["Si", 0.0, 0.1667, 0.113], ["C", 0.1667, 0.6667, 0.1271], ["C", 0.3333, 0.0, 0.1271], ["C", 0.1667, 0.1667, 0.1271], ["C", 0.3333, 0.5, 0.1271], ["C", 0.5, 0.8333, 0.1271], ["C", 0.5, 0.3333, 0.1271], ["C", 0.6667, 0.6667, 0.1271], ["C", 0.8333, 0.0, 0.1271], ["C", 0.6667, 0.1667, 0.1271], ["C", 0.8333, 0.5, 0.1271], ["C", 0.0, 0.8333, 0.1271], ["C", 0.0, 0.3333, 0.1271], ["Si", 0.1667, 0.6667, 0.1695], ["Si", 0.3333, 0.0, 0.1695], ["Si", 0.1667, 0.1667, 0.1695], ["Si", 0.3333, 0.5, 0.1695], ["Si", 0.5, 0.8333, 0.1695], ["Si", 0.5, 0.3333, 0.1695], ["Si", 0.6667, 0.6667, 0.1695], ["Si", 0.8333, 0.0, 0.1695], ["Si", 0.6667, 0.1667, 0.1695], ["Si", 0.8333, 0.5, 0.1695], ["Si", 0.0, 0.8333, 0.1695], ["Si", 0.0, 0.3333, 0.1695], ["C", 1.0, 0.5, 0.1835], ["C", 0.1667, 0.8333, 0.1835], ["C", 0.0, 0.0, 0.1835], ["C", 0.1667, 0.3333, 0.1835], ["C", 0.3333, 0.6667, 0.1835], ["C", 0.3333, 0.1667, 0.1835], ["C", 0.5, 0.5, 0.1835], ["C", 0.6667, 0.8333, 0.1835], ["C", 0.5, 1.0, 0.1835], ["C", 0.6667, 0.3333, 0.1835], ["C", 0.8333, 0.6667, 0.1835], ["C", 0.8333, 0.1667, 0.1835], ["Si", 1.0, 0.5, 0.226], ["Si", 0.1667, 0.8333, 0.226], ["Si", 0.0, 0.0, 0.226], ["Si", 0.1667, 0.3333, 0.226], ["Si", 0.3333, 0.6667, 0.226], ["Si", 0.3333, 0.1667, 0.226], ["Si", 0.5, 0.5, 0.226], ["Si", 0.6667, 0.8333, 0.226], ["Si", 0.5, 1.0, 0.226], ["Si", 0.6667, 0.3333, 0.226], ["Si", 0.8333, 0.6667, 0.226], ["Si", 0.8333, 0.1667, 0.226], ["C", 0.1667, 0.6667, 0.2401], ["C", 0.3333, 0.0, 0.2401], ["C", 0.1667, 0.1667, 0.2401], ["C", 0.3333, 0.5, 0.2401], ["C", 0.5, 0.8333, 0.2401], ["C", 0.5, 0.3333, 0.2401], ["C", 0.6667, 0.6667, 0.2401], ["C", 0.8333, 0.0, 0.2401], ["C", 0.6667, 0.1667, 0.2401], ["C", 0.8333, 0.5, 0.2401], ["C", 0.0, 0.8333, 0.2401], ["C", 0.0, 0.3333, 0.2401], ["H", 0.1667, 0.6667, 0.2641], ["H", 0.3333, 0.0, 0.2641], ["H", 0.1667, 0.1667, 0.2641], ["H", 0.3333, 0.5, 0.2641], ["H", 0.5, 0.8333, 0.2641], ["H", 0.5, 0.3333, 0.2641], ["H", 0.6667, 0.6667, 0.2641], ["H", 0.8333, 0.0, 0.2641], ["H", 0.6667, 0.1667, 0.2641], ["H", 0.8333, 0.5, 0.2641], ["H", 0.0, 0.8333, 0.2641], ["H", 0.0, 0.3333, 0.2641], ["Si", 0.7933, 0.2121, 0.8802], ["Si", 0.7992, 0.653, 0.7195], ["N", 0.1324, 0.2506, 0.7607], ["O", 0.1134, 0.5235, 0.7558], ["O", 0.9338, 0.7992, 0.8056], ["O", 0.9848, 0.7108, 0.7076], ["Al", 0.0699, 0.9143, 0.7145], ["O", 0.7946, 0.6278, 0.7557], ["N", 0.5591, 0.9964, 0.805], ["O", 0.6887, 0.8545, 0.9652], ["Al", 0.2469, 0.2777, 0.9426], ["N", 0.3855, 0.8277, 0.8613], ["N", 0.3567, 0.8166, 0.7501], ["O", 0.8127, 0.633, 0.6523], ["O", 0.0047, 0.5046, 0.9626], ["O", 0.5302, 0.8405, 0.9166], ["N", 0.373, 0.6522, 0.6543], ["Al", 0.5423, 0.0249, 0.9263], ["O", 0.6815, 0.3737, 0.9606], ["Al", 0.3242, 0.9687, 0.7407], ["N", 0.1999, 0.1236, 0.8032], ["N", 0.1758, 0.6053, 0.9105], ["O", 0.1672, 0.3282, 0.6499], ["Si", 0.439, 0.4794, 0.7208], ["Al", 0.0262, 0.6642, 0.9048], ["O", 0.7363, 0.4728, 0.7067], ["N", 0.7619, 0.3186, 0.8563], ["Al", 0.427, 0.6946, 0.8468], ["O", 0.8359, 0.2207, 0.963], ["Al", 0.0512, 0.1543, 0.8902], ["O", 0.3996, 0.0726, 0.8481], ["Al", 0.534, 0.0104, 0.846], ["O", 0.2102, 0.8316, 0.8053], ["N", 0.8383, 0.5119, 0.91], ["Al", 0.2334, 0.236, 0.6744], ["Al", 0.9575, 0.413, 0.7768], ["O", 0.8679, 0.8466, 0.7103], ["N", 0.9766, 0.2743, 0.879], ["O", 0.8575, 0.8339, 0.8642], ["O", 0.2999, 0.1539, 0.9587], ["Al", 0.2205, 0.5007, 0.6737], ["O", 0.3484, 0.5389, 0.87], ["Al", 0.8169, 0.3531, 0.9403], ["N", 0.2684, 0.3916, 0.7008], ["O", 0.5763, 0.4542, 0.897], ["O", 0.5494, 0.2808, 0.8008], ["Al", 0.547, 0.7154, 0.6748], ["N", 0.5984, 0.6001, 0.7], ["Al", 0.8344, 0.6101, 0.7949], ["Al", 0.2816, 0.1465, 0.8406], ["Al", 0.5347, 0.8309, 0.734], ["N", 0.1357, 0.0574, 0.8688], ["O", 0.9763, 0.0107, 0.6534], ["Al", 0.551, 0.72, 0.9436], ["O", 0.3748, 0.6803, 0.8074], ["N", 0.4568, 0.3475, 0.7388], ["Al", 0.4007, 0.4091, 0.8827], ["N", 0.0863, 0.7717, 0.8652], ["Al", 0.3495, 0.777, 0.9022], ["O", 0.6453, 0.7586, 0.7934], ["Al", 0.3742, 0.8392, 0.7936], ["Al", 0.5358, 0.4123, 0.8193], ["Al", 0.0789, 0.6686, 0.6796], ["Al", 0.1528, 0.4607, 0.8817], ["Al", 0.2097, 0.9569, 0.9363], ["O", 0.7055, 0.1927, 0.9134], ["N", 0.7081, 0.5634, 0.8311], ["Al", 0.1761, 0.5305, 0.948], ["O", 0.8248, 0.6849, 0.9613], ["Al", 0.7248, 0.4609, 0.8722], ["O", 0.6821, 0.9785, 0.7522], ["Al", 0.6169, 0.3091, 0.733], ["Al", 0.1106, 0.9273, 0.7924], ["Al", 0.6026, 0.1713, 0.7843], ["Al", 0.6993, 0.5504, 0.9313], ["Al", 0.4679, 0.6175, 0.7835], ["O", 0.3565, 0.6724, 0.9627], ["N", 0.9476, 0.5344, 0.8055], ["O", 0.1449, 0.9316, 0.7526], ["N", 0.3497, 0.955, 0.911], ["Al", 0.3151, 0.9866, 0.6664], ["O", 0.407, 0.3294, 0.8487], ["O", 0.6615, 0.3299, 0.6515], ["O", 0.5236, 0.5402, 0.9591], ["N", 0.4174, 0.6184, 0.742], ["Al", 0.8337, 0.9639, 0.683], ["O", 0.3171, 0.1526, 0.6521], ["Al", 0.7598, 0.7615, 0.829], ["O", 0.514, 0.0222, 0.9639], ["O", 0.9838, 0.3057, 0.8058], ["Al", 0.3133, 0.2762, 0.7718], ["O", 0.0022, 0.0008, 0.9631], ["O", 0.4215, 0.4444, 0.7946], ["O", 0.0418, 0.5116, 0.655], ["O", 0.6914, 0.0393, 0.8689], ["O", 0.5041, 0.4702, 0.6494], ["O", 0.6968, 0.7286, 0.9174], ["O", 0.8854, 0.0014, 0.9078], ["O", 0.1989, 0.6215, 0.7024], ["Al", 0.0934, 0.6767, 0.8302], ["Si", 0.0202, 0.8826, 0.8772], ["Al", 0.9354, 0.3916, 0.8346], ["O", 0.1778, 0.8358, 0.9647], ["Al", 0.7005, 0.949, 0.7914], ["N", 0.772, 0.2857, 0.7592], ["O", 0.4842, 0.1181, 0.7522], ["O", 0.2713, 0.9642, 0.7038], ["O", 0.8721, 0.0195, 0.8051], ["N", 0.1671, 0.8209, 0.6532], ["Al", 0.6568, 0.4964, 0.6717], ["Al", 0.0387, 0.1725, 0.7959], ["Al", 0.2832, 0.9254, 0.871], ["O", 0.6159, 0.7712, 0.8524], ["Si", 0.2541, 0.6332, 0.7382], ["O", 0.6538, 0.185, 0.7057], ["N", 0.1757, 0.3685, 0.9631], ["O", 0.6103, 0.8742, 0.6982], ["N", 0.2325, 0.308, 0.904], ["N", 0.0274, 0.8462, 0.9155], ["Al", 0.6631, 0.1753, 0.6675], ["O", 0.797, 0.1454, 0.6517], ["O", 0.9016, 0.1367, 0.7094], ["Al", 0.7258, 0.87, 0.8854], ["O", 0.6961, 0.8329, 0.6511], ["Al", 0.7649, 0.1493, 0.7315], ["Al", 0.8796, 0.8666, 0.9373], ["Al", 0.0939, 0.2251, 0.7227], ["O", 0.4929, 0.0275, 0.6521], ["O", 0.1063, 0.5333, 0.8493], ["O", 0.1294, 0.1009, 0.7019]]}, "structure_after_r2scan": {"lattice_angstrom": [[9.228, 5.328, 0.0], [-9.228, 5.328, 0.0], [0.0, 0.0, 44.573]], "sites_fractional": [["Si", 0.0052, 0.4961, 0.6165], ["Si", 0.1593, 0.8193, 0.6159], ["Si", 0.998, 0.9988, 0.616], ["Si", 0.1641, 0.3279, 0.6119], ["Si", 0.3391, 0.6592, 0.6179], ["Si", 0.3279, 0.1596, 0.614], ["Si", 0.4987, 0.4951, 0.6128], ["Si", 0.6742, 0.831, 0.6155], ["Si", 0.4953, 0.9963, 0.6143], ["Si", 0.6641, 0.3299, 0.6137], ["Si", 0.8283, 0.6571, 0.6168], ["Si", 0.8277, 0.1611, 0.6153], ["C", 0.1695, 0.6599, 0.6014], ["C", 0.3277, 0.9926, 0.6011], ["C", 0.165, 0.1615, 0.5999], ["C", 0.3322, 0.4946, 0.5997], ["C", 0.5031, 0.8315, 0.6032], ["C", 0.4966, 0.3265, 0.6005], ["C", 0.6666, 0.6631, 0.6003], ["C", 0.8332, 0.9984, 0.6011], ["C", 0.6624, 0.1626, 0.6006], ["C", 0.8352, 0.4949, 0.6018], ["C", 0.995, 0.8278, 0.6026], ["C", 0.9957, 0.3277, 0.6011], ["Si", 0.1674, 0.6651, 0.5591], ["Si", 0.3319, 0.9984, 0.5584], ["Si", 0.1665, 0.1654, 0.5579], ["Si", 0.3331, 0.4997, 0.558], ["Si", 0.5003, 0.8327, 0.5593], ["Si", 0.4989, 0.3318, 0.558], ["Si", 0.6673, 0.6668, 0.5583], ["Si", 0.8332, 0.9995, 0.5586], ["Si", 0.6659, 0.166, 0.5582], ["Si", 0.8345, 0.4995, 0.5589], ["Si", 0.9984, 0.832, 0.5594], ["Si", 0.9987, 0.3328, 0.5585], ["C", 0.1667, 0.5, 0.5443], ["C", 0.3333, 0.8333, 0.5443], ["C", 0.1667, 1.0, 0.5443], ["C", 0.3333, 0.3333, 0.5443], ["C", 0.5, 0.6667, 0.5443], ["C", 0.5, 0.1667, 0.5443], ["C", 0.6667, 0.5, 0.5443], ["C", 0.8333, 0.8333, 0.5443], ["C", 0.6667, 1.0, 0.5443], ["C", 0.8333, 0.3333, 0.5443], ["C", 0.0, 0.6667, 0.5443], ["C", 0.0, 0.1667, 0.5443], ["Si", 0.1667, 0.5, 0.5018], ["Si", 0.3333, 0.8333, 0.5018], ["Si", 0.1667, 1.0, 0.5018], ["Si", 0.3333, 0.3333, 0.5018], ["Si", 0.5, 0.6667, 0.5018], ["Si", 0.5, 0.1667, 0.5018], ["Si", 0.6667, 0.5, 0.5018], ["Si", 0.8333, 0.8333, 0.5018], ["Si", 0.6667, 1.0, 0.5018], ["Si", 0.8333, 0.3333, 0.5018], ["Si", 0.0, 0.6667, 0.5018], ["Si", 0.0, 0.1667, 0.5018], ["C", 0.1667, 0.6667, 0.4877], ["C", 0.3333, 0.0, 0.4877], ["C", 0.1667, 0.1667, 0.4877], ["C", 0.3333, 0.5, 0.4877], ["C", 0.5, 0.8333, 0.4877], ["C", 0.5, 0.3333, 0.4877], ["C", 0.6667, 0.6667, 0.4877], ["C", 0.8333, 0.0, 0.4877], ["C", 0.6667, 0.1667, 0.4877], ["C", 0.8333, 0.5, 0.4877], ["C", 0.0, 0.8333, 0.4877], ["C", 0.0, 0.3333, 0.4877], ["Si", 0.1667, 0.6667, 0.4453], ["Si", 0.3333, 0.0, 0.4453], ["Si", 0.1667, 0.1667, 0.4453], ["Si", 0.3333, 0.5, 0.4453], ["Si", 0.5, 0.8333, 0.4453], ["Si", 0.5, 0.3333, 0.4453], ["Si", 0.6667, 0.6667, 0.4453], ["Si", 0.8333, 0.0, 0.4453], ["Si", 0.6667, 0.1667, 0.4453], ["Si", 0.8333, 0.5, 0.4453], ["Si", 0.0, 0.8333, 0.4453], ["Si", 0.0, 0.3333, 0.4453], ["C", 1.0, 0.5, 0.4313], ["C", 0.1667, 0.8333, 0.4313], ["C", 0.0, 0.0, 0.4313], ["C", 0.1667, 0.3333, 0.4313], ["C", 0.3333, 0.6667, 0.4313], ["C", 0.3333, 0.1667, 0.4313], ["C", 0.5, 0.5, 0.4313], ["C", 0.6667, 0.8333, 0.4313], ["C", 0.5, 1.0, 0.4313], ["C", 0.6667, 0.3333, 0.4313], ["C", 0.8333, 0.6667, 0.4313], ["C", 0.8333, 0.1667, 0.4313], ["Si", 1.0, 0.5, 0.3889], ["Si", 0.1667, 0.8333, 0.3889], ["Si", 0.0, 0.0, 0.3889], ["Si", 0.1667, 0.3333, 0.3889], ["Si", 0.3333, 0.6667, 0.3889], ["Si", 0.3333, 0.1667, 0.3889], ["Si", 0.5, 0.5, 0.3889], ["Si", 0.6667, 0.8333, 0.3889], ["Si", 0.5, 1.0, 0.3889], ["Si", 0.6667, 0.3333, 0.3889], ["Si", 0.8333, 0.6667, 0.3889], ["Si", 0.8333, 0.1667, 0.3889], ["C", 0.1667, 0.6667, 0.3747], ["C", 0.3333, 0.0, 0.3747], ["C", 0.1667, 0.1667, 0.3747], ["C", 0.3333, 0.5, 0.3747], ["C", 0.5, 0.8333, 0.3747], ["C", 0.5, 0.3333, 0.3747], ["C", 0.6667, 0.6667, 0.3747], ["C", 0.8333, 0.0, 0.3747], ["C", 0.6667, 0.1667, 0.3747], ["C", 0.8333, 0.5, 0.3747], ["C", 0.0, 0.8333, 0.3747], ["C", 0.0, 0.3333, 0.3747], ["H", 0.1667, 0.6667, 0.3507], ["H", 0.3333, 0.0, 0.3507], ["H", 0.1667, 0.1667, 0.3507], ["H", 0.3333, 0.5, 0.3507], ["H", 0.5, 0.8333, 0.3507], ["H", 0.5, 0.3333, 0.3507], ["H", 0.6667, 0.6667, 0.3507], ["H", 0.8333, 0.0, 0.3507], ["H", 0.6667, 0.1667, 0.3507], ["H", 0.8333, 0.5, 0.3507], ["H", 0.0, 0.8333, 0.3507], ["H", 0.0, 0.3333, 0.3507], ["Si", 0.9992, 0.502, 0.0008], ["Si", 0.1679, 0.8328, 0.0009], ["Si", 0.0003, 0.0063, 0.9995], ["Si", 0.1672, 0.3406, 0.0011], ["Si", 0.3401, 0.6712, 0.0009], ["Si", 0.3256, 0.1606, 0.9977], ["Si", 0.5028, 0.5072, 0.9984], ["Si", 0.6738, 0.8423, 0.0015], ["Si", 0.5032, 0.006, 0.9997], ["Si", 0.6658, 0.3401, 0.9986], ["Si", 0.8334, 0.6726, 0.999], ["Si", 0.8348, 0.1808, 0.9986], ["C", 0.1693, 0.6672, 0.0142], ["C", 0.3341, 0.0024, 0.0137], ["C", 0.1671, 0.17, 0.0135], ["C", 0.3383, 0.5051, 0.0146], ["C", 0.5038, 0.8391, 0.0139], ["C", 0.4954, 0.3341, 0.0108], ["C", 0.668, 0.6705, 0.0144], ["C", 0.837, 0.0108, 0.0134], ["C", 0.6663, 0.174, 0.0138], ["C", 0.833, 0.5051, 0.0132], ["C", 0.0005, 0.8378, 0.0133], ["C", 0.0005, 0.3384, 0.0154], ["Si", 0.1672, 0.666, 0.0566], ["Si", 0.3337, 0.0011, 0.0562], ["Si", 0.1667, 0.1668, 0.0562], ["Si", 0.3347, 0.501, 0.0566], ["Si", 0.5004, 0.834, 0.0565], ["Si", 0.4985, 0.3329, 0.0554], ["Si", 0.6666, 0.6668, 0.0564], ["Si", 0.8344, 0.0026, 0.0561], ["Si", 0.6668, 0.1683, 0.0561], ["Si", 0.8332, 0.5007, 0.0561], ["Si", 0.9995, 0.834, 0.0561], ["Si", 0.9996, 0.3338, 0.0568], ["C", 0.1667, 0.5, 0.0705], ["C", 0.3333, 0.8333, 0.0705], ["C", 0.1667, 1.0, 0.0705], ["C", 0.3333, 0.3333, 0.0705], ["C", 0.5, 0.6667, 0.0705], ["C", 0.5, 0.1667, 0.0705], ["C", 0.6667, 0.5, 0.0705], ["C", 0.8333, 0.8333, 0.0705], ["C", 0.6667, 1.0, 0.0705], ["C", 0.8333, 0.3333, 0.0705], ["C", 0.0, 0.6667, 0.0705], ["C", 0.0, 0.1667, 0.0705], ["Si", 0.1667, 0.5, 0.113], ["Si", 0.3333, 0.8333, 0.113], ["Si", 0.1667, 1.0, 0.113], ["Si", 0.3333, 0.3333, 0.113], ["Si", 0.5, 0.6667, 0.113], ["Si", 0.5, 0.1667, 0.113], ["Si", 0.6667, 0.5, 0.113], ["Si", 0.8333, 0.8333, 0.113], ["Si", 0.6667, 1.0, 0.113], ["Si", 0.8333, 0.3333, 0.113], ["Si", 0.0, 0.6667, 0.113], ["Si", 0.0, 0.1667, 0.113], ["C", 0.1667, 0.6667, 0.1271], ["C", 0.3333, 0.0, 0.1271], ["C", 0.1667, 0.1667, 0.1271], ["C", 0.3333, 0.5, 0.1271], ["C", 0.5, 0.8333, 0.1271], ["C", 0.5, 0.3333, 0.1271], ["C", 0.6667, 0.6667, 0.1271], ["C", 0.8333, 0.0, 0.1271], ["C", 0.6667, 0.1667, 0.1271], ["C", 0.8333, 0.5, 0.1271], ["C", 0.0, 0.8333, 0.1271], ["C", 0.0, 0.3333, 0.1271], ["Si", 0.1667, 0.6667, 0.1695], ["Si", 0.3333, 0.0, 0.1695], ["Si", 0.1667, 0.1667, 0.1695], ["Si", 0.3333, 0.5, 0.1695], ["Si", 0.5, 0.8333, 0.1695], ["Si", 0.5, 0.3333, 0.1695], ["Si", 0.6667, 0.6667, 0.1695], ["Si", 0.8333, 0.0, 0.1695], ["Si", 0.6667, 0.1667, 0.1695], ["Si", 0.8333, 0.5, 0.1695], ["Si", 0.0, 0.8333, 0.1695], ["Si", 0.0, 0.3333, 0.1695], ["C", 1.0, 0.5, 0.1835], ["C", 0.1667, 0.8333, 0.1835], ["C", 0.0, 0.0, 0.1835], ["C", 0.1667, 0.3333, 0.1835], ["C", 0.3333, 0.6667, 0.1835], ["C", 0.3333, 0.1667, 0.1835], ["C", 0.5, 0.5, 0.1835], ["C", 0.6667, 0.8333, 0.1835], ["C", 0.5, 1.0, 0.1835], ["C", 0.6667, 0.3333, 0.1835], ["C", 0.8333, 0.6667, 0.1835], ["C", 0.8333, 0.1667, 0.1835], ["Si", 1.0, 0.5, 0.226], ["Si", 0.1667, 0.8333, 0.226], ["Si", 0.0, 0.0, 0.226], ["Si", 0.1667, 0.3333, 0.226], ["Si", 0.3333, 0.6667, 0.226], ["Si", 0.3333, 0.1667, 0.226], ["Si", 0.5, 0.5, 0.226], ["Si", 0.6667, 0.8333, 0.226], ["Si", 0.5, 1.0, 0.226], ["Si", 0.6667, 0.3333, 0.226], ["Si", 0.8333, 0.6667, 0.226], ["Si", 0.8333, 0.1667, 0.226], ["C", 0.1667, 0.6667, 0.2401], ["C", 0.3333, 0.0, 0.2401], ["C", 0.1667, 0.1667, 0.2401], ["C", 0.3333, 0.5, 0.2401], ["C", 0.5, 0.8333, 0.2401], ["C", 0.5, 0.3333, 0.2401], ["C", 0.6667, 0.6667, 0.2401], ["C", 0.8333, 0.0, 0.2401], ["C", 0.6667, 0.1667, 0.2401], ["C", 0.8333, 0.5, 0.2401], ["C", 0.0, 0.8333, 0.2401], ["C", 0.0, 0.3333, 0.2401], ["H", 0.1667, 0.6667, 0.2641], ["H", 0.3333, 0.0, 0.2641], ["H", 0.1667, 0.1667, 0.2641], ["H", 0.3333, 0.5, 0.2641], ["H", 0.5, 0.8333, 0.2641], ["H", 0.5, 0.3333, 0.2641], ["H", 0.6667, 0.6667, 0.2641], ["H", 0.8333, 0.0, 0.2641], ["H", 0.6667, 0.1667, 0.2641], ["H", 0.8333, 0.5, 0.2641], ["H", 0.0, 0.8333, 0.2641], ["H", 0.0, 0.3333, 0.2641], ["Si", 0.7735, 0.1843, 0.8804], ["Si", 0.7874, 0.6195, 0.7216], ["N", 0.1161, 0.2203, 0.7619], ["O", 0.0895, 0.4883, 0.7562], ["O", 0.9158, 0.7635, 0.8072], ["O", 0.9749, 0.6845, 0.7082], ["Al", 0.0551, 0.8828, 0.716], ["O", 0.7814, 0.5917, 0.7575], ["N", 0.54, 0.9595, 0.8056], ["O", 0.6869, 0.8449, 0.9649], ["Al", 0.1713, 0.2047, 0.9453], ["N", 0.3692, 0.7914, 0.8622], ["N", 0.3363, 0.7792, 0.7512], ["O", 0.809, 0.6243, 0.6529], ["O", 0.0031, 0.4974, 0.9634], ["O", 0.5213, 0.8181, 0.917], ["N", 0.3603, 0.6373, 0.6551], ["Al", 0.5305, 0.001, 0.9262], ["O", 0.6746, 0.3655, 0.9612], ["Al", 0.3079, 0.9347, 0.7416], ["N", 0.1831, 0.0891, 0.8031], ["N", 0.162, 0.5787, 0.9112], ["O", 0.1591, 0.3199, 0.6487], ["Si", 0.4161, 0.4393, 0.7204], ["Al", 0.0134, 0.6409, 0.9062], ["O", 0.7262, 0.4468, 0.7074], ["N", 0.7449, 0.2939, 0.8576], ["Al", 0.4068, 0.6548, 0.848], ["O", 0.8318, 0.2139, 0.9632], ["Al", 0.03, 0.1235, 0.8876], ["O", 0.3793, 0.0343, 0.8484], ["Al", 0.5149, 0.9732, 0.8465], ["O", 0.1921, 0.7962, 0.8066], ["N", 0.8242, 0.491, 0.911], ["Al", 0.1687, 0.1764, 0.6707], ["Al", 0.9377, 0.3777, 0.7784], ["O", 0.8478, 0.809, 0.7135], ["N", 0.9569, 0.2465, 0.8773], ["O", 0.8386, 0.7983, 0.8653], ["O", 0.285, 0.129, 0.9595], ["Al", 0.2108, 0.4773, 0.674], ["O", 0.3302, 0.5011, 0.8724], ["Al", 0.8025, 0.3358, 0.9401], ["N", 0.2434, 0.3522, 0.7005], ["O", 0.5573, 0.4246, 0.8993], ["O", 0.5254, 0.2413, 0.8026], ["Al", 0.5341, 0.6718, 0.6724], ["N", 0.5798, 0.5646, 0.7016], ["Al", 0.8167, 0.5738, 0.7968], ["Al", 0.2649, 0.1122, 0.8405], ["Al", 0.5108, 0.7886, 0.7348], ["N", 0.1109, 0.0267, 0.8665], ["O", 0.005, 0.028, 0.6521], ["Al", 0.5471, 0.7042, 0.9444], ["O", 0.3559, 0.6426, 0.8084], ["N", 0.4389, 0.3138, 0.7398], ["Al", 0.3753, 0.3657, 0.8861], ["N", 0.0696, 0.7402, 0.8664], ["Al", 0.3383, 0.7478, 0.9032], ["O", 0.6255, 0.7216, 0.794], ["Al", 0.3543, 0.8009, 0.7945], ["Al", 0.5158, 0.3753, 0.8212], ["Al", 0.0749, 0.6535, 0.6792], ["Al", 0.1354, 0.4305, 0.8827], ["Al", 0.207, 0.9379, 0.9361], ["O", 0.6922, 0.1695, 0.9142], ["N", 0.6887, 0.5286, 0.8327], ["Al", 0.1686, 0.5109, 0.9489], ["O", 0.8235, 0.6802, 0.9619], ["Al", 0.707, 0.4341, 0.8735], ["O", 0.658, 0.9407, 0.7525], ["Al", 0.5979, 0.2779, 0.7339], ["Al", 0.092, 0.8917, 0.7933], ["Al", 0.5824, 0.1362, 0.7855], ["Al", 0.6831, 0.5279, 0.9332], ["Al", 0.4474, 0.5788, 0.7842], ["O", 0.3502, 0.6587, 0.963], ["N", 0.9299, 0.499, 0.8073], ["O", 0.1283, 0.8952, 0.7537], ["N", 0.3393, 0.9269, 0.9108], ["Al", 0.3087, 0.9764, 0.6675], ["O", 0.388, 0.293, 0.8512], ["O", 0.6513, 0.3224, 0.6519], ["O", 0.5253, 0.5331, 0.9604], ["N", 0.3932, 0.5779, 0.7428], ["Al", 0.7905, 0.9173, 0.6912], ["O", 0.3062, 0.1402, 0.6526], ["Al", 0.7401, 0.726, 0.83], ["O", 0.5081, 0.0108, 0.9637], ["O", 0.9671, 0.2713, 0.8072], ["Al", 0.2956, 0.2415, 0.7726], ["O", 0.0037, 0.0137, 0.9615], ["O", 0.4034, 0.4079, 0.7961], ["O", 0.0314, 0.5011, 0.6542], ["O", 0.6714, 0.0106, 0.8698], ["O", 0.5161, 0.4965, 0.6491], ["O", 0.6869, 0.7066, 0.9181], ["O", 0.8687, 0.976, 0.9073], ["O", 0.1821, 0.5917, 0.703], ["Al", 0.074, 0.6424, 0.8313], ["Si", 0.0052, 0.8549, 0.8772], ["Al", 0.9221, 0.357, 0.8368], ["O", 0.1715, 0.8214, 0.9652], ["Al", 0.6812, 0.9121, 0.7915], ["N", 0.7515, 0.2515, 0.7609], ["O", 0.4684, 0.0832, 0.7529], ["O", 0.2609, 0.94, 0.7049], ["O", 0.8531, 0.9845, 0.805], ["N", 0.1625, 0.8106, 0.6537], ["Al", 0.6528, 0.482, 0.6719], ["Al", 0.0211, 0.1383, 0.7966], ["Al", 0.2669, 0.8871, 0.8711], ["O", 0.5975, 0.7385, 0.8533], ["Si", 0.232, 0.5962, 0.739], ["O", 0.6393, 0.1609, 0.7062], ["N", 0.1697, 0.3516, 0.9636], ["O", 0.5938, 0.8302, 0.6997], ["N", 0.2002, 0.2617, 0.9062], ["N", 0.0207, 0.83, 0.9161], ["Al", 0.6585, 0.1698, 0.6678], ["O", 0.798, 0.1536, 0.6516], ["O", 0.8752, 0.0965, 0.7116], ["Al", 0.7084, 0.8379, 0.886], ["O", 0.696, 0.8224, 0.6529], ["Al", 0.7406, 0.1161, 0.733], ["Al", 0.8723, 0.8516, 0.9375], ["Al", 0.079, 0.1947, 0.7239], ["O", 0.4886, 0.022, 0.6526], ["O", 0.0943, 0.5043, 0.8502], ["O", 0.1032, 0.0625, 0.704]]}, "definitions": "The barrier for holes is the channel's valence edge less the insulator's, and that for electrons is the insulator's conduction edge less the channel's. By our own rule, the glass's valence edge passes over one filled level for every 20 anions, which in oxides usually puts it 0.2 to 0.7 eV under the highest, and with nitrogen can put it further. Its conduction edge passes over up to as many empty levels that are spread over fewer than ten atoms.", "run_times": ["r²SCAN and HSE06 on the channel's crystal (8 atoms): 8 s on 16 vCPUs (Intel Xeon).", "melt, quench and vibrations of the glass with PET-MAD, 6 runs (129 atoms): 1,399 to 3,285 s each on 4 vCPUs (AMD EPYC, Intel Xeon).", "r²SCAN relaxation of the glass in the DFT code, 6 runs (129 atoms): 130 to 382 s each on 16 vCPUs (Intel Xeon).", "levels of the glass in the DFT code, once with HSE06 and twice with dielectric-dependent PBE0, 6 runs (129 atoms): 133 to 316 s each on 16 vCPUs (AMD EPYC, Intel Xeon).", "melt and quench of the insulator on the channel with PET-MAD, 10 runs (298 atoms): 818 to 1,655 s each on 16 vCPUs (AMD EPYC, Intel Xeon).", "r²SCAN relaxation of the stack in the DFT code, 10 runs (394 atoms): 141 to 521 s each on 16 vCPUs (AMD EPYC, Intel Xeon)."]}